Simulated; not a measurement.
{"formula": "ZnIrF6", "space_group": "R-3", "property": "surface energy and band edges", "of": {"face": "(0 0 0 1)", "termination": "half a plane of Zn, with 3 F at 1.16 Å beneath it as cut"}, "method": {"name": "r²SCAN on a slab, with HSE06 for the band edges that are marked so", "program": "dft", "known_error": "Magnets with a gap are untested, and on ten faces of other crystals ionisation energies were on average 0.8 eV too low in r²SCAN and 0.4 eV off in HSE06, and up to 1.7 and 1.1 too low."}, "notes": ["The slab was started in the crystal's magnetic order, and no other was tried at the face.", "The band edges are the crystal's own, and leave out the face's states in the gap.", "The moments are sizes, for each element's outermost atoms, however deep those lie. Each is within a sphere whose radius is about 0.4 of its atom's shortest bond, so a change in that bond at the face changes the value by that alone.", "The cut leaves half of one plane on each side, and a face that ends in a whole plane can have very different values.", "The cut breaks 13.9 Zn–F (2.02 Å) bonds per nm², for the two new faces together.", "The slab's atoms weren't shaken in DFT, so any distortion that orders the orbitals at the face may have been missed. In our tests with a U on six faces whose ions have a choice of orbitals, shaking lowered two surface energies, by 12 and 23%.", "The slab is bare and stoichiometric. A learned potential (PET-OMat) chose its cut and starting positions, from which r²SCAN relaxed it, with its middle held. A reconstruction may have been missed.", "The remaining notes are on the crystal's structure and ground state.", "With spin–orbit coupling a gap in r²SCAN is usually too narrow, so it needn't be nearer the real one than the gap without.", "The magnetic orders were compared without spin–orbit coupling, which is strong on Ir, and can change which is lowest.", "r²SCAN can choose the wrong magnetic order, or give one to a crystal that really has none."], "caution": "Some of these results are doubtful; see the notes after them.", "values": {"surface_energy_J_per_m2": 0.56, "ionisation_energy_eV": 7.87, "electron_affinity_eV": 7.39, "ionisation_energy_hse06_eV": 10.02, "electron_affinity_hse06_eV": 7.92, "gap_at_face_eV": 0.28, "filled_surface_states_above_valence_top_eV": 0.19, "tensile_surface_stress_averaged_over_directions_N_per_m": -1.2, "outer_atoms_move_out_from_slab_middle_A": {"Zn": -1.99}, "moment_within_spheres_of_topmost_atoms_μB": {"Ir": 0.48}, "their_moment_within_spheres_in_the_crystal_μB": {"Ir": 0.52}}, "structure": {"cell": {"a": 4.993, "c": 13.801}, "sites": [["Zn", "3a", 0, 0, 0], ["Ir", "3b", 0, 0, 0.5], ["F", "18f", 0.0097, 0.3592, 0.2491]], "relaxed_in": "r²SCAN", "starting_structure": "a calculated one, made by putting other elements into a structure from the Materials Project or the Crystallography Open Database and relaxing it with the learned potential PET-OMat", "slab": {"atoms": 80, "thickness_A": 23.0, "surface_cell": {"a": 4.99, "b": 8.65, "gamma": 90.0}}}, "ground_state": {"method": "r²SCAN", "program": "dft", "energy_above_hull_meV_per_atom": 0, "magnetic_order": "ferromagnetic", "kind_of_order_is_decided_in_this_method": false}, "notes_on_the_results": {"notes": ["Those differ slightly, which adds to the error of any difference between the runs, and can by itself fail a check.", "Relaxing forms new Zn–F bonds of 2.12 Å in place of severed ones.", "It moves Zn atoms by up to 2.0 Å, so the values are of a face that has rearranged, and may no longer end as it was cut.", "HSE06 changes the step in potential across the face by 1.0 eV, far more than usual, so its band edges are less sure.", "The values leave out spin–orbit coupling, which takes the crystal's gap from 0.48 to 0.34 eV, and can move both band edges.", "Another cut of this face gives 0.66 J/m², as the mean of its two sides.", "The remaining notes are on the crystal's structure and ground state.", "The magnetic order is undecided, since the lowest states are too close to rank with confidence.", "Without a U, the gap in r²SCAN of a compound with moments on an open d shell can be several times too narrow.", "Spin–orbit coupling takes the ground state's largest spin moment from 0.52 to 0.30 μB."]}, "run_times": {"this_property": ["The learned potential PET-OMat, first guess at the structure, which DFT may not use (8 atoms): 12 s on 4 vCPUs (AMD EPYC).", "The learned potential PET-OMat, screening and relaxations of candidate slabs, 3 runs (at most 96 atoms): from 2.0 min (1 face) to 8.4 min (14 faces) on 16 vCPUs (AMD EPYC), summing to 13 min.", "r²SCAN relaxation in a fixed cell, 12 runs (spin-polarised, cell with vacuum): from 43 s (24 atoms, 25 k-points, 7 steps) to 5.0 min (80 atoms, 40 k-points, 5 steps) on 16 vCPUs, summing to 24 min.", "r²SCAN single point (24 atoms, 110 k-points, spin-polarised, cell with vacuum): 5 s on one H100 GPU.", "r²SCAN single point, 3 runs (8 atoms, spin-polarised): from 26 s (324 k-points) to 2.9 min (1,980 k-points) on 4 vCPUs, summing to 3.8 min.", "r²SCAN single point, 19 runs (spin-polarised): from 15 s (24 atoms, 25 k-points, cell with vacuum) to 9.0 min (40 atoms, 110 k-points, cell with vacuum) on 16 vCPUs, summing to 43 min.", "r²SCAN single point with band energies, 4 runs (spin-polarised, cell with vacuum): from 2.1 min (40 atoms, 121 k-points, bands at 14 k-points) to 8.3 min (80 atoms, 77 k-points, bands at 29 k-points) on 16 vCPUs, summing to 19 min.", "r²SCAN single point with band energies, 2 runs (8 atoms, bands at 1 k-point, spin-polarised): 8 s (81 k-points) and 11 s (6×6×6 k-mesh) on 4 vCPUs (AMD EPYC).", "HSE06 single point with band energies (8 atoms, 81 k-points, bands at 3 k-points, spin-polarised): 14 s on 16 vCPUs (AMD EPYC).", "HSE06 single point, 4 runs (spin-polarised, cell with vacuum): from 2.2 min (24 atoms, 25 k-points) to 9.9 min (48 atoms, 15 k-points) on 16 vCPUs (AMD EPYC), summing to 19 min.", "r²SCAN single point (40 atoms, 36 k-points, spin-polarised, cell with vacuum): 10 min on 16 vCPUs (AMD EPYC).", "r²SCAN relaxation in a fixed cell (24 atoms, 25 k-points, spin-polarised, cell with vacuum, 7 steps): 4.2 min on 16 vCPUs (AMD EPYC).", "Together these used 36 vCPU-hours and 5 s of an H100.", "These runs were for 5 cuts of its faces together."]}}